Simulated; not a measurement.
{"material": "amorphous SiO₂/largely crystalline HfO₂ with an oxide layer of 50% Tm and 50% Zr", "family": "dipole layers between amorphous silica and largely crystalline hafnia", "design": {"dopant": "Tm", "codopant": "Zr", "share": 50}, "added_cations_1e14_per_cm2": {"Tm": 3.63, "Zr": 3.63}, "method": "Learned potentials made this structure. NEP89 quenched the two films, and PET-MAD relaxed them, and then, with every mass set to 25 u, melted the middle of the stack at 5000 K, held it at 3200 K for 4.5 ps, cooled it to 1400 K in 9 ps and then to 100 K, and relaxed it. r²SCAN in our DFT code at 500 eV (PAW, Γ point, dipole correction) then relaxed it for up to 12 steps, towards 0.12 eV/Å. Atoms tagged 0 stayed where the potentials put them, and those tagged 2 moved as one body. The undoped stacks' and crystalline oxides' values were calculated beforehand in our DFT code, with the same PAW files. A threshold shift is the vacuum step of a blank, which is the same stack with a layer of HfO₂, less this stack's. The learned potential is poor for open 4f shells, so it melted Lu in place of Tm, and only the DFT relaxation tells the two apart. There Tm is trivalent, with its 4f electrons held in the core, so their levels are left out of the gap.", "check_against_measurements": "This method missed its check: for six elements, differences between mean shifts were 0.32 V off, where 0.25 was allowed and predicting no change gives 0.44. That supports a large change's direction, and not its size. The other quantities are unchecked. No measured shift was compared for Tm. No measured shift was compared for Zr.", "limits": "There is no silicon channel, gate metal or fixed charge, and the layer was put at the interface by hand. The potentials have no explicit long-range electrostatics. PET-MAD's energies favour large dipoles more than r²SCAN's do, so it probably exaggerates differences between layers. The slab's free faces can set its gap. The melt's height is fixed by an assumed volume for each oxide, which the added thickness mostly repeats.", "note": "This is one small glass. Its step scatters from glass to glass by 0.6 to 1.2 V, depending on the layer, so only the mean of many is a prediction. A state's shares are as our DFT code divides it among the atoms, and another division would give other shares.", "caution": "Some of these results are doubtful; see the notes after them.", "zero_of_the_shifts": "The blank only adds HfO₂ to HfO₂, which should shift nothing, yet its vacuum step lies 0.26 ± 0.05 V from that of the stack with no layer, for an unknown cause. So the zero of these shifts is unsure by about that much, and those from the blank were mostly more negative than the measured ones. This layer's mean shift is negative from the blank and positive from the stack with no layer, so the calculation doesn't show which way it moves a threshold.", "threshold_shift_of_all_cells_V": {"mean": -0.135, "standard_error": 0.071, "cells": 128, "mean_from_the_stack_with_no_layer": 0.13}, "r2SCAN": {"vacuum_step_hafnia_less_silica_eV": -0.348, "slab_gap_eV": 4.005, "highest_filled_state_shares": {"O": 0.96, "Si": 0.0, "Hf": 0.04, "Zr": 0.0, "Tm": 0.0}, "lowest_empty_state_shares": {"O": 0.44, "Si": 0.0, "Hf": 0.52, "Zr": 0.04, "Tm": 0.0}, "threshold_shift_V": -1.041, "largest_force_left_eV_per_angstrom": 0.095, "dopants": {"Tm": {"effective_coordination_number": 5.54, "oxygen_bond_angstrom": 2.229, "share_of_its_oxygens_on_Si": 0.55, "share_of_its_oxygens_on_Hf": 0.6}, "Zr": {"effective_coordination_number": 5.16, "oxygen_bond_angstrom": 2.07, "share_of_its_oxygens_on_Si": 0.52, "share_of_its_oxygens_on_Hf": 0.52}}, "Si_O_Si_bridges": 36, "oxygens_on_one_Si": 25, "O_O_bonds": 0}, "structure_from_the_learned_potentials": {"cell_angstrom": [10.5, 10.5, 29.0], "elements": "O O O Si O O Si Si O O O O O O Si O O Si Si O O O Si O O Si Si Si Si O O O Si Si O O O O O O O O O Si O Si O O O O O O Si Si Si O Si O Si O Si O O Si O Si Si O O O O O O O Hf O O O Hf O O O Hf O O O O Hf Hf Hf O Hf Hf Hf O Hf Hf O Hf O Hf Hf O O O Hf Hf O O O O O Hf O O O Hf O O O Hf Hf O Hf O Hf Hf O O O O O O O O O Hf O O O O O O O O O Zr Tm Zr Tm O O O O Tm O O O O Zr Tm O Zr O O O", "tags": "0010101110110011100001100000111101010111100011001100110001111111000011002121222112111212221121211121112122122111121222122221211111122211222212121111111111111111111111", "positions_angstrom": [[1.993, 1.491, 8.745], [4.124, 2.274, 7.348], [7.114, 4.651, 12.126], [9.264, 4.665, 5.824], [8.548, 8.681, 9.72], [5.684, 2.677, 5.316], [4.647, 9.824, 9.372], [2.409, 6.392, 13.583], [8.313, 0.582, 10.421], [8.797, 4.752, 7.378], [3.804, 4.173, 15.878], [0.67, 5.572, 9.21], [2.145, 7.383, 7.808], [10.11, 0.345, 8.5], [7.448, 5.352, 10.728], [6.99, 9.174, 11.744], [3.325, 3.362, 9.717], [0.971, 0.713, 7.737], [4.201, 2.12, 5.742], [4.209, 0.537, 5.38], [8.827, 8.846, 5.833], [6.51, 1.167, 12.365], [8.736, 10.194, 9.082], [0.707, 1.694, 6.455], [6.186, 9.282, 5.813], [2.077, 8.446, 6.575], [9.853, 7.606, 6.143], [4.667, 9.713, 6.201], [4.943, 0.916, 11.848], [8.094, 5.669, 14.403], [6.797, 6.804, 10.723], [6.882, 4.583, 9.391], [0.854, 7.152, 8.773], [10.151, 4.595, 10.005], [7.365, 2.613, 7.447], [3.142, 5.024, 13.272], [4.688, 10.034, 7.789], [3.293, 9.265, 9.997], [8.994, 2.787, 14.218], [0.877, 8.067, 10.116], [0.044, 1.463, 15.772], [10.065, 7.369, 7.769], [2.804, 2.816, 5.169], [7.881, 3.848, 8.365], [5.016, 0.688, 10.231], [4.842, 5.078, 16.816], [1.689, 9.894, 7.18], [1.978, 3.761, 7.446], [1.408, 9.176, 16.137], [9.051, 5.585, 10.717], [3.549, 8.567, 5.9], [7.71, 10.076, 7.836], [8.122, 9.794, 14.506], [9.83, 2.987, 15.871], [2.926, 2.761, 8.315], [8.186, 3.61, 5.15], [1.425, 3.113, 6.061], [5.845, 8.75, 9.494], [7.698, 0.159, 11.867], [4.085, 2.208, 12.308], [7.097, 8.313, 10.353], [4.304, 10.073, 12.507], [3.975, 6.222, 17.636], [6.707, 5.258, 13.609], [9.304, 6.249, 5.407], [7.235, 2.443, 5.825], [7.643, 9.903, 6.226], [7.726, 0.898, 5.534], [9.194, 3.435, 9.32], [0.974, 9.18, 13.468], [0.268, 4.088, 5.49], [0.856, 7.983, 5.592], [8.316, 4.816, 23.797], [6.14, 5.858, 16.252], [1.772, 3.063, 23.421], [4.444, 1.367, 20.313], [8.314, 1.316, 23.793], [0.3, 10.064, 22.036], [9.687, 8.313, 22.322], [7.169, 2.898, 19.459], [6.728, 9.846, 19.476], [0.298, 3.065, 22.034], [4.831, 10.068, 19.486], [0.142, 4.289, 15.41], [5.191, 1.069, 17.973], [3.023, 10.071, 21.838], [4.268, 8.22, 20.204], [1.772, 10.064, 23.423], [1.773, 6.562, 23.417], [7.023, 6.563, 23.425], [0.548, 1.741, 19.739], [3.354, 6.506, 19.623], [4.438, 8.316, 22.319], [0.067, 6.439, 18.774], [3.067, 8.316, 23.789], [8.326, 9.018, 18.811], [5.235, 3.062, 19.554], [4.378, 9.135, 17.748], [7.019, 3.063, 23.422], [10.124, 6.97, 16.791], [8.67, 3.768, 18.635], [3.598, 3.247, 14.038], [0.624, 1.315, 23.849], [2.399, 6.88, 15.168], [3.067, 4.813, 23.788], [9.686, 1.314, 22.322], [8.038, 6.632, 16.295], [5.875, 8.317, 23.85], [5.548, 3.063, 22.031], [10.316, 2.999, 17.614], [5.359, 1.578, 15.458], [8.721, 10.491, 13.125], [2.974, 8.112, 16.781], [3.025, 6.565, 21.833], [5.359, 3.8, 17.682], [5.551, 6.565, 22.035], [4.434, 1.313, 22.322], [0.626, 4.816, 23.847], [9.647, 7.844, 19.803], [8.274, 10.064, 21.838], [7.022, 10.064, 23.422], [9.684, 4.814, 22.322], [8.317, 8.314, 23.795], [1.624, 3.333, 20.094], [0.626, 8.311, 23.848], [0.513, 1.037, 17.827], [7.138, 2.414, 15.04], [1.696, 5.322, 19.601], [2.86, 1.702, 15.142], [6.608, 9.247, 14.349], [9.942, 4.598, 19.972], [8.273, 6.564, 21.839], [0.301, 6.563, 22.028], [5.874, 4.814, 23.846], [3.097, 7.595, 12.678], [3.056, 3.042, 18.766], [4.438, 4.814, 22.317], [5.872, 1.313, 23.848], [3.02, 3.059, 21.834], [3.065, 1.315, 23.797], [8.21, 3.191, 16.538], [8.27, 3.067, 21.838], [1.879, 7.535, 18.486], [5.553, 10.065, 22.029], [9.515, 10.323, 18.14], [4.503, 4.865, 20.199], [4.978, 8.381, 13.472], [10.343, 4.327, 13.34], [0.443, 7.92, 14.951], [2.081, 2.483, 11.163], [8.464, 5.648, 18.044], [8.966, 8.488, 14.937], [5.753, 6.543, 13.444], [2.422, 0.728, 17.633], [5.783, 10.048, 16.332], [7.824, 0.479, 15.574], [0.416, 3.829, 11.194], [7.395, 8.342, 17.163], [4.273, 8.794, 15.243], [1.966, 9.074, 11.491], [1.259, 0.802, 14.073], [0.777, 6.344, 13.379], [3.746, 2.094, 16.983], [5.971, 3.898, 14.2], [1.607, 2.87, 13.29], [1.568, 0.505, 11.742]]}, "structure_after_r2SCAN": {"cell_angstrom": [10.5, 10.5, 29.0], "elements": "O O O Si O O Si Si O O O O O O Si O O Si Si O O O Si O O Si Si Si Si O O O Si Si O O O O O O O O O Si O Si O O O O O O Si Si Si O Si O Si O Si O O Si O Si Si O O O O O O O Hf O O O Hf O O O Hf O O O O Hf Hf Hf O Hf Hf Hf O Hf Hf O Hf O Hf Hf O O O Hf Hf O O O O O Hf O O O Hf O O O Hf Hf O Hf O Hf Hf O O O O O O O O O Hf O O O O O O O O O Zr Tm Zr Tm O O O O Tm O O O O Zr Tm O Zr O O O", "tags": "0010101110110011100001100000111101010111100011001100110001111111000011002121222112111212221121211121112122122111121222122221211111122211222212121111111111111111111111", "positions_angstrom": [[1.993, 1.491, 8.745], [4.124, 2.274, 7.348], [7.052, 4.415, 12.033], [9.264, 4.665, 5.824], [8.581, 8.622, 9.671], [5.684, 2.677, 5.316], [4.746, 9.657, 9.343], [2.552, 6.118, 13.464], [8.361, 0.517, 10.429], [8.797, 4.752, 7.378], [3.993, 3.852, 15.805], [0.648, 5.569, 9.222], [2.145, 7.383, 7.808], [10.11, 0.345, 8.5], [7.466, 5.253, 10.751], [6.937, 9.096, 11.61], [3.36, 3.344, 9.706], [0.971, 0.713, 7.737], [4.201, 2.12, 5.742], [4.209, 0.537, 5.38], [8.827, 8.846, 5.833], [6.619, 0.966, 12.483], [8.752, 10.156, 9.072], [0.707, 1.694, 6.455], [6.186, 9.282, 5.813], [2.077, 8.446, 6.575], [9.853, 7.606, 6.143], [4.667, 9.713, 6.201], [5.051, 0.671, 11.884], [8.247, 5.25, 14.244], [6.873, 6.729, 10.815], [6.886, 4.591, 9.368], [0.854, 7.152, 8.773], [10.18, 4.535, 10.014], [7.365, 2.613, 7.447], [3.291, 4.771, 13.085], [4.688, 10.034, 7.789], [3.412, 9.091, 9.992], [9.168, 2.372, 14.108], [0.892, 8.055, 10.112], [0.198, 1.079, 15.682], [10.065, 7.369, 7.769], [2.804, 2.816, 5.169], [7.881, 3.848, 8.365], [5.201, 0.45, 10.27], [5.074, 4.655, 16.772], [1.689, 9.894, 7.18], [1.978, 3.761, 7.446], [1.603, 8.738, 16.228], [9.074, 5.458, 10.803], [3.549, 8.567, 5.9], [7.71, 10.076, 7.836], [8.3, 9.381, 14.383], [9.924, 2.568, 15.803], [2.926, 2.761, 8.315], [8.186, 3.61, 5.15], [1.425, 3.113, 6.061], [5.906, 8.52, 9.312], [7.774, -0.019, 11.844], [4.194, 1.99, 12.238], [7.129, 8.193, 10.267], [4.383, 9.852, 12.548], [4.229, 5.799, 17.596], [6.772, 4.914, 13.58], [9.304, 6.249, 5.407], [7.235, 2.443, 5.825], [7.643, 9.903, 6.226], [7.726, 0.898, 5.534], [9.196, 3.41, 9.298], [1.198, 8.962, 13.481], [0.268, 4.088, 5.49], [0.856, 7.983, 5.592], [8.508, 4.299, 23.727], [6.387, 5.386, 16.189], [1.964, 2.546, 23.351], [4.642, 0.85, 20.258], [8.506, 0.8, 23.723], [0.493, 9.548, 21.966], [9.879, 7.797, 22.252], [7.344, 2.418, 19.382], [6.962, 9.353, 19.299], [0.491, 2.549, 21.964], [5.062, 9.562, 19.46], [0.165, 3.943, 15.409], [5.349, 0.627, 17.939], [3.216, 9.554, 21.768], [4.487, 7.707, 20.14], [1.965, 9.548, 23.354], [1.965, 6.046, 23.347], [7.216, 6.047, 23.355], [0.78, 1.23, 19.62], [3.539, 5.997, 19.581], [4.631, 7.799, 22.25], [0.266, 5.937, 18.691], [3.259, 7.799, 23.72], [8.561, 8.488, 18.681], [5.41, 2.54, 19.474], [4.574, 8.691, 17.719], [7.212, 2.547, 23.352], [10.309, 6.602, 16.702], [8.818, 3.317, 18.555], [3.721, 3.042, 13.958], [0.816, 0.798, 23.78], [2.61, 6.546, 15.065], [3.259, 4.297, 23.718], [9.879, 0.798, 22.252], [8.279, 6.17, 16.181], [6.068, 7.801, 23.78], [5.741, 2.546, 21.962], [10.42, 2.518, 17.55], [5.582, 1.103, 15.451], [8.85, 10.116, 12.998], [3.196, 7.66, 16.755], [3.218, 6.049, 21.764], [5.526, 3.343, 17.61], [5.743, 6.049, 21.965], [4.626, 0.797, 22.252], [0.818, 4.3, 23.777], [9.87, 7.342, 19.724], [8.467, 9.548, 21.769], [7.214, 9.548, 23.352], [9.877, 4.298, 22.252], [8.509, 7.798, 23.725], [1.838, 2.818, 20.029], [0.818, 7.795, 23.778], [0.689, 0.569, 17.704], [7.272, 1.958, 14.867], [1.873, 4.801, 19.527], [3.069, 1.439, 14.987], [6.784, 8.849, 14.236], [10.08, 4.116, 19.902], [8.466, 6.048, 21.769], [0.493, 6.047, 21.958], [6.067, 4.297, 23.777], [3.222, 7.342, 12.58], [3.261, 2.543, 18.708], [4.63, 4.297, 22.248], [6.065, 0.797, 23.778], [3.212, 2.543, 21.765], [3.258, 0.799, 23.728], [8.31, 2.732, 16.418], [8.463, 2.551, 21.768], [2.084, 7.015, 18.425], [5.745, 9.549, 21.959], [9.717, 9.813, 18.012], [4.686, 4.357, 20.128], [5.095, 8.079, 13.436], [10.365, 4.084, 13.329], [0.649, 7.629, 14.937], [2.166, 2.36, 11.134], [8.701, 5.2, 17.926], [9.161, 8.077, 14.764], [5.814, 6.206, 13.534], [2.598, 0.359, 17.42], [6.038, 9.608, 16.345], [8.039, 0.051, 15.467], [0.478, 3.711, 11.138], [7.612, 7.871, 17.021], [4.465, 8.457, 15.224], [2.09, 8.913, 11.495], [1.414, 0.61, 13.966], [0.914, 6.075, 13.345], [3.966, 1.674, 16.868], [6.088, 3.511, 14.133], [1.701, 2.7, 13.249], [1.686, 0.34, 11.696]]}, "notes_on_the_results": {"known_limit": "Where our DFT code holds a lanthanide's 4f shell in the core, it uses pslibrary's PAW files with an added f projector. That projector was set by agreement with VASP, so a repeat in VASP isn't wholly independent. "}, "run_times": ["melt and quench of 2 cells with the learned potential PET-MAD, 64 runs (166 atoms): 2,627 to 6,850 s each on 4 vCPUs (AMD EPYC, Intel Xeon).", "r²SCAN relaxation in our DFT code, 128 runs (166 atoms): 137 to 1,995 s each on 16 vCPUs (AMD EPYC, Intel Xeon).", "HSE06 single point in our DFT code, 4 runs (166 atoms): 693 to 1,357 s each on 16 vCPUs (AMD EPYC, Intel Xeon)."]}